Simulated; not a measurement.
{"formula": "PdSi3As2", "space_group": "P1", "property": "orbital make-up of the electronic states", "method": {"name": "r²SCAN, with Löwdin's projections of the states", "program": "our DFT code", "known_error": "In our tests on 61 crystals, our DFT code and VASP agreed within 0.05 eV on a centre and 1 point on a share nine times in ten, but another choice of orbitals often changes a share by 10 to 60% of itself, and typically moves a centre by 0.1 eV, or by 0.3 for an early metal's d and 0.7 for a metal's p."}, "notes": ["Our DFT code projects the states on free atoms' orbitals, made orthogonal by Löwdin's method, and our own script averages over energy, so counts and shares are approximate.", "A shell's centre is the mean energy of the middle 80% of its filled states, over all its element's atoms, and its marks are the means around their 10% and 90% points. Its count includes its share of the bonds, so a formally empty shell has one too.", "Energies are from the Fermi level, and states are counted down to −12 eV, or −17 for Si 3p, As 4s and As 4p. A shell may have gaps between its marks, so its centre is a mean and needn't be a level. Weight in a distant band can pull a mark far out, and the centre too.", "Densities of states are of both spins, and are converged to about 5%, except beside narrow peaks and in dips. Those at the Fermi level are averaged over about 0.1 eV, so beside a steep edge they take in its tail.", "The rest of the states lies in shells that aren't named, such as most elements' outer s, or in no orbital, as between the atoms. Most metals' empty p shells aren't projected on, so their neighbours' counts and shares take in part of that weight."], "caution": "The crystal's structure or ground state is in some doubt; see the notes after the results.", "structure": {"cell": {"a": 4.964, "b": 5.722, "c": 8.325, "alpha": 92.17, "beta": 92.98, "gamma": 108.15}, "sites": [["Pd", "1a", 0, 0, 0], ["Pd", "1a", 0.1392, 0.2733, 0.4272], ["Si", "1a", 0.1948, 0.7444, 0.8359], ["Si", "1a", 0.3212, 0.0421, 0.2353], ["Si", "1a", 0.4836, 0.3093, 0.6577], ["Si", "1a", 0.7283, 0.6173, 0.1024], ["Si", "1a", 0.8077, 0.247, 0.1874], ["Si", "1a", 0.8165, 0.8994, 0.5007], ["As", "1a", 0.3376, 0.4094, 0.914], ["As", "1a", 0.4367, 0.6793, 0.3136], ["As", "1a", 0.6417, 0.9888, 0.7513], ["As", "1a", 0.9396, 0.5597, 0.5933]], "relaxed_in": "r²SCAN", "starting_structure": "a calculated one from the Alexandria database"}, "values": {"filled_shells": {"Pd 4d": {"electrons_per_atom": 9.1, "centre_eV": -4.31, "lower_mark_eV": -6.0, "upper_mark_eV": -2.8}, "Si 3p": {"electrons_per_atom": 2.6, "centre_eV": -3.87, "lower_mark_eV": null, "upper_mark_eV": -0.9}, "As 4s": {"electrons_per_atom": 1.6, "centre_eV": -11.36, "lower_mark_eV": -13.5, "upper_mark_eV": -5.1}, "As 4p": {"electrons_per_atom": 3.5, "centre_eV": -3.85, "lower_mark_eV": -8.1, "upper_mark_eV": -1.2}}, "states_at_the_fermi_level_per_eV_per_atom": 0.016, "mean_states_per_eV_per_atom_in_ranges_from_the_fermi_level": {"−1.5 to 0 eV": 0.33, "−0.3 to 0 eV": 0.11, "0 to 0.3 eV": 0.012, "0 to 1.5 eV": 0.19}, "shares_at_the_fermi_level_percent": {"Si 3p": 44, "As 4p": 31, "Pd 4d": 6, "As 4s": 4, "the rest": 14}, "states_at_the_fermi_level_per_eV_per_atom_of_its_element": {"Pd 4d": 0.006, "Si 3p": 0.014, "As 4s": 0.002, "As 4p": 0.015}}, "ground_state": {"method": "r²SCAN", "program": "our DFT code", "energy_above_hull_meV_per_atom": 83, "magnetic_order": "none"}, "notes_on_the_results": {"notes": ["Part of Si 3p lies far down, among the s bands, which pull its lower mark down to −10.0 eV, so that isn't given as a value.", "Within 1.5 eV of the Fermi level the density of states, per eV and atom and averaged over about 0.1 eV, is highest (0.55) at the lower end of that range. Within 1.5 eV of the Fermi level it is lowest (0.008) at +0.10 eV.", "The remaining notes are on the crystal's structure and ground state.", "The ground state's bands, in r²SCAN, touch or overlap only slightly, and that functional can close a real gap."]}, "run_times": {"this_property": ["Our DFT code, r²SCAN single point with density of states (12 atoms, 280 k-points, 1,344-point k-mesh for the density of states): 1.9 min on 16 vCPUs (AMD EPYC)."]}}